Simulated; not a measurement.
{"formula": "NaAgMnTe3", "space_group": "P2_1/m", "property": "magnetic ground state among collinear orders", "method": {"name": "r²SCAN+rVV10", "program": "dft", "known_error": "On metals of V to Ni other than oxides and halides in our tests, it told rightly whether a magnet has a net moment or is an antiferromagnet in 82 of 96, made strong magnets' net moments 14% too large on average, and gave moments to 13 of 22 that have no magnetic order. Its competing phases and elements may have used any of our builds. Put on one zero, their energies agreed within 0.13 meV per atom in nine of ten, but about one magnetic run in fifty ended in another state."}, "notes": ["The moments are spins alone, and a site's is that within a sphere whose radius is about 0.4 of its atom's shortest bond.", "A label such as Te1 counts that element's sites, in the structure's order.", "The values with spin–orbit coupling rest on a further run, with no atom moved and the spins started along c. All the others leave it out.", "The polarisation is averaged over about 0.1 eV.", "Moments that are too large can reverse the polarisation's sign, as they do in iron.", "In our tests, without rVV10, r²SCAN made most magnetic metals' net moments too large, a few by over half. A weak moment can be several times too large, and even a large one may not be real."], "caution": "Some of these results are doubtful; see the notes after them.", "values": {"magnetic_order": "ferromagnetic", "kind_of_order_is_decided_in_this_method": true, "net_moment_μB_per_formula_unit": 3.25, "magnetisation_T": 0.24, "site_moments_μB": {"Mn": 3.87, "Te1": -0.17, "Te2": -0.22, "Te3": -0.08}, "spin_polarisation_at_fermi_level_percent": 41, "with_spin_orbit": {"sizes_of_spin_moments_μB": {"Mn": 3.88, "Te": {"from": 0.08, "to": 0.2}}, "net_spin_moment_μB_per_formula_unit": 3.31}, "without_it_on_the_same_k_points": {"sizes_of_spin_moments_μB": {"Mn": 3.87, "Te": {"from": 0.1, "to": 0.22}}, "net_spin_moment_μB_per_formula_unit": 3.19}, "list_of_orders": [{"order": "parallel spins", "energy_meV_per_magnetic_atom": 0}, {"order": "spins opposed in none of the Mn–Mn pairs at 4.05 Å, none at 4.13 Å, none at 7.05 Å and all at 7.74 Å", "energy_meV_per_magnetic_atom": 8.7}, {"order": "spins opposed in none of the Mn–Mn pairs at 4.05 Å, half at 4.13 Å, 1/4 at 7.05 Å and all at 7.74 Å", "energy_meV_per_magnetic_atom": 28}, {"order": "spins opposed in none of the Mn–Mn pairs at 4.05 Å, all at 4.13 Å, half at 7.05 Å and all at 7.74 Å", "energy_meV_per_magnetic_atom": 49}, {"order": "spins opposed in all of the Mn–Mn pairs at 4.05 Å, half at 4.13 Å, half at 7.05 Å and half at 7.74 Å", "energy_meV_per_magnetic_atom": 83}]}, "structure": {"cell": {"a": 8.381, "b": 4.045, "c": 9.515, "beta": 104.03}, "sites": [["Na", "2e", 0.1991, 0.25, 0.2685], ["Ag", "2e", 0.0644, 0.25, 0.599], ["Mn", "2e", 0.6761, 0.25, 0.1524], ["Te", "2e", 0.116, 0.25, 0.8969], ["Te", "2e", 0.554, 0.25, 0.8549], ["Te", "2e", 0.7186, 0.25, 0.4511]], "relaxed_in": "r²SCAN+rVV10", "starting_structure": "a calculated one from the Alexandria database"}, "ground_state": {"method": "r²SCAN+rVV10", "program": "dft", "energy_above_hull_meV_per_atom": 61}, "notes_on_the_results": {"notes": ["By their coarse meshes of k-points, the list's energies can be several meV off.", "This is the lowest state found from ten collinear starts. The list's distances and energies, per Mn, are from rougher runs with fewer k-points, on the structure relaxed from parallel spins. With the two compared states relaxed and with the full k-points, the best other state lies 6.1 meV per Mn higher. The list leaves out further states, from +64 up."]}}